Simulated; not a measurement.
{"formula": "BiSc2NpO8", "space_group": "Cmmm", "property": "relaxed structure and formation energy", "method": {"name": "r²SCAN", "program": "dft", "known_error": "On compounds of Pa to Cm in our tests, with or without rVV10, it missed over 50 measured formation enthalpies by 0.07 to 0.08 eV per atom and 147 volumes by 2.2% on average."}, "notes": ["A learned potential took the relaxation's first steps, and DFT finished it. No distortion of lower symmetry was looked for, except any that an order of spins or orbitals brings, so the crystal may be unstable against one.", "The values with spin–orbit coupling rest on a further run, with no atom moved and the spins started along c. All the others leave it out. With Pa to Cm we haven't tested the coupling's effect on the formation energy against measurement, and it can differ much between functionals and between programs.", "The hull is built from a list of measured and predicted phases of these elements, in the same method. Most of those were relaxed by a learned potential and then loosely by DFT, which in a few left the potential's cell as it was.", "In our tests the cohesive energies of 22 transition metals missed by 0.4 eV per atom on average, and a compound carries its elements' errors in proportion.", "In our tests the cohesive energies of Th to Cm missed by up to 1 eV per atom.", "Without spin–orbit coupling, which lowers free atoms of Tl, Pb, Bi and Po, the cohesive energy is too high.", "A label such as O1 counts that element's sites, in the structure's order.", "Our list of phases has no other structure of this formula, so none was compared.", "A partly filled 5f shell has several states in r²SCAN, and a calculation can end in one that is up to 0.1 eV per atom above the lowest, with another gap and another ranking of the magnetic orders.", "The moments on neptunium are the spins alone, without the orbital moment, which opposes the spin and is usually as large or larger. The real moments on neptunium, and their order, may be quite different, or they may vanish.", "Neptunium has no stable isotope, so this crystal is radioactive.", "Its gap is called direct or indirect in the zone of the magnetic cell, which is twice as large as the crystal's primitive cell and folds its bands. r²SCAN puts the filled 5f levels of neptunium too high and the empty ones too low, so the real gap may be much wider than r²SCAN's, as it was by 1.5 to 2 eV in our tests of three dioxides.", "r²SCAN can choose the wrong magnetic order, or give one to a crystal that really has none."], "structure": {"cell": {"a": 6.953, "b": 6.78, "c": 6.783}, "sites": [["Bi", "2a", 0, 0, 0], ["Sc", "4l", 0, 0.5, 0.2494], ["Np", "2d", 0, 0, 0.5], ["O", "4i", 0, 0.3182, 0], ["O", "4j", 0, 0.3002, 0.5], ["O", "8o", 0.1972, 0, 0.2672]], "relaxed_in": "r²SCAN", "before_relaxation": {"source": "a calculated one from the Alexandria database", "space_group": "Cmmm", "cell": {"a": 7.001, "b": 7.015, "c": 6.858}, "sites": [["Bi", "2a", 0, 0, 0], ["Sc", "4l", 0, 0.5, 0.2348], ["Np", "2d", 0, 0, 0.5], ["O", "4i", 0, 0.323, 0], ["O", "4j", 0, 0.2864, 0.5], ["O", "8o", 0.1982, 0, 0.2782]]}}, "values": {"formation_energy_eV_per_atom": -2.837, "energy_above_hull_meV_per_atom": 77, "cohesive_energy_eV_per_atom": 5.96, "band_gap_eV": 0.35, "gap_is_direct": true, "least_direct_gap_eV": 0.35, "density_g_per_cm3": 6.9, "volume_Å3_per_atom": 13.32, "magnetic_order": "antiferromagnetic", "kind_of_order_is_decided_in_this_method": true, "net_moment_μB_per_formula_unit": 0.0, "formation_energy_with_spin_orbit_eV_per_atom": -2.819, "band_gap_with_spin_orbit_eV": 0.36, "dimensions_of_bonding": 3, "is_polar": false, "nearest_neighbours_Å": {"Np–O": 2.04, "Sc–O": 2.09, "Bi–O": 2.16}, "neighbours": {"Bi": "6 O (2 at 2.16 and 4 at 2.27 Å) [BiO₆ octahedron, angles 74 to 106°]", "Sc": "6 O (2 at 2.09, 2 at 2.11 and 2 at 2.17 Å) [ScO₆ octahedron, angles 72 to 105°]", "Np": "6 O (2 at 2.04 and 4 at 2.09 Å) [NpO₆ octahedron, angles 82 to 98°]", "O1": "2 Sc at 2.09 Å and 1 Bi at 2.16 Å", "O2": "1 Np at 2.04 Å and 2 Sc at 2.17 Å", "O3": "1 Np at 2.09 Å, 1 Sc at 2.11 Å and 1 Bi at 2.27 Å"}, "shortest_distances_of_other_pairs_Å": {"Sc–Sc": 3.38, "Bi–Np": 3.39, "Bi–Sc": 3.79, "Sc–Np": 3.79}, "lowest_mixture_of_other_formulas": [{"formula": "Sc6NpO12", "space_group": "R-3", "share_of_atoms": 0.396, "formation_energy_eV_per_atom": -3.69, "structure_is_from": "Alexandria"}, {"formula": "Bi2NpO6", "space_group": "Pca2_1", "share_of_atoms": 0.375, "formation_energy_eV_per_atom": -2.12, "structure_is_by_analogy": true}, {"formula": "Sc2NpO6", "space_group": "P4_2/mnm", "share_of_atoms": 0.188, "formation_energy_eV_per_atom": -3.502, "structure_is_from": "Alexandria"}, {"formula": "O2", "space_group": "C2/m", "share_of_atoms": 0.042, "formation_energy_eV_per_atom": -0.028, "structure_is_from": "the Materials Project"}], "energy_above_that_mixture_meV_per_atom": 77}, "notes_on_the_results": {"notes": ["Through its 6 O, Bi shares edges with 2 Np, and corners with 8 Sc. Through its 6 O, Sc shares edges with 2 Sc, and corners with 4 Bi and 4 Np. Through its 6 O, Np shares edges with 2 Bi, and corners with 8 Sc.", "The formation energy is relative to rhombohedral Bi, hcp Sc (ferromagnetic in r²SCAN, unlike the real metal; the moments lower that metal by about 40 meV per Sc atom), α-Np and O₂ molecules.", "Spin–orbit coupling changes the gap by at most a third, and on average narrows the direct gaps by under a third of the least one, so the bands are taken not to be inverted by it."]}, "run_times": {"relaxation_and_ground_state": ["The learned potential PET-OMat, first guess at the structure, which DFT may not use (12 atoms): 8 s on 4 vCPUs (AMD EPYC).", "r²SCAN single point, 6 runs (12 atoms): from 26 s (192 k-points, light settings) to 3.8 min (72 k-points, spin-polarised) on 4 vCPUs (Intel Xeon), summing to 8.4 min.", "r²SCAN single point, 14 runs (spin-polarised): from 15 s (24 atoms, 96 k-points, light settings) to 77 s (12 atoms, 72 k-points) on 16 vCPUs, summing to 7.6 min.", "r²SCAN relaxation, 3 runs: from 47 s (24 atoms, 60 k-points, spin-polarised, 3 steps) to 2.4 min (12 atoms, 256 k-points, spin-polarised, 12 steps) on 16 vCPUs (Intel Xeon), summing to 4.2 min.", "r²SCAN single point with band energies, 4 runs (24 atoms, spin-polarised): from 28 s (40 k-points, bands at 12 k-points) to 96 s (120 k-points, bands at 134 k-points) on 16 vCPUs (Intel Xeon), summing to 3.7 min.", "r²SCAN+SOC single point with band energies, 2 runs (24 atoms, 40 k-points): 4.7 min (bands at 12 k-points) and 57 min (with a search for the band edges over many further k-points) on 16 vCPUs (Intel Xeon).", "Together these used 21 vCPU-hours."]}}